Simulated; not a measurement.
{"material": "amorphous Zr₀.₈Al₀.₂O₁.₃₈N₀.₃₅ on GaN", "family": "amorphous insulators on GaN and silicon carbide", "design": {"channel": "GaN", "host": "Zr", "guest": "Al", "share": 0.2, "nitrogen": 0.2}, "what": "one periodic stack of amorphous Zr₀.₈Al₀.₂O₁.₃₈N₀.₃₅ and GaN(0001), with two interfaces", "formula": "Al8Ga120Zr33H18N136O63", "method": "Quenched from the melt with the learned potential PET-MAD, and partly relaxed in r²SCAN with the channel's inner planes held. The barriers use this stack's line-up, HSE06 edges for the channel, and dielectric-dependent PBE0 edges for the vibrating glass. The channel is two mirrored halves, whose backs are capped with hydrogen and face each other across a gap.", "check_against_measurements": {"summary": "Barriers for holes were compared with 18 photoemission values from three groups, mostly of simple oxides on GaN. A change of insulator within one group's values was 0.63 eV off, against 1.03 eV for predicting no change, but among the metal oxides alone it was hardly better than predicting no change. Barriers for electrons failed the same check (1.6 eV off, no better than no change), and oxynitrides, the interface's own dipole and the other properties are unchecked.", "properties": {"barrier for holes": {"bar": "missed, with an error in a change of 0.63 eV, where 0.5 was allowed and predicting no change gives 1.03", "least_change_taken_as_resolved": "0.65 eV"}}, "failed": {"barrier for electrons": "an error in a change of 1.63 eV, against a bar of 0.50 and 1.60 for predicting no change"}}, "known_limit": "Against 12 measured cases on GaN and SiC, ten of this method's conduction edges were within about 0.8 eV, as often high as low. MgO's was about 3 eV too low, and that of an oxide of Al and Ti 1.5 eV too high. So a change in the barrier for electrons between insulators was no better than predicting none.", "caveats": ["By our own rule, a cell is partly crystallised if its cations' strongest Bragg peak is over half a perfect crystal's. Glassy ones have 0.15 to 0.4 of it, and some lie between.", "The hybrid's gaps of these glasses can miss those of real films by about 2 eV either way. Silica's is 9.9 eV against a measured 8.9 (Afanas'ev and Stesmans, 2000), and MgO's barriers on GaN are 2.3 eV for holes and 0.1 for electrons, against a measured 1.2 and 2.8 (Supardan and colleagues, 2019)."], "against_photoemission": "This very pair wasn't compared. In the check's ZrO₂ on GaN, the insulator's conduction edge over the channel's valence edge is 0.32 eV below one group's measured value, and the barrier for holes is 0.75 eV above one group's measured value. Nitrogen moves the valence edge, and this design may miss by another amount.", "quench_ps": 13.8, "partly_crystallised": false, "strongest_bragg_peak_of_the_cations": 0.415, "barriers_ev": {"electrons": 0.973, "holes": 0.288}, "r2scan_gap_at_one_k_point_ev": 2.251, "largest_force_left_ev_angstrom": 0.067, "structure_from_learned_potential": {"lattice_angstrom": [[9.567, 5.524, 0.0], [-9.567, 5.524, 0.0], [0.0, 0.0, 44.766]], "sites_fractional": [["Ga", 0.0003, 0.5103, 0.6252], ["Ga", 0.1635, 0.8447, 0.6273], ["Ga", 0.9973, 0.0081, 0.6291], ["Ga", 0.1616, 0.3365, 0.627], ["Ga", 0.3304, 0.6726, 0.6249], ["Ga", 0.332, 0.1728, 0.6278], ["Ga", 0.4993, 0.5082, 0.6267], ["Ga", 0.6694, 0.8368, 0.6262], ["Ga", 0.4973, 0.0058, 0.6249], ["Ga", 0.6697, 0.3395, 0.6236], ["Ga", 0.8277, 0.6687, 0.6293], ["Ga", 0.8267, 0.1673, 0.6256], ["N", 0.1668, 0.6781, 0.6118], ["N", 0.331, 0.0058, 0.6121], ["N", 0.1646, 0.172, 0.6131], ["N", 0.3285, 0.5025, 0.6126], ["N", 0.501, 0.8378, 0.613], ["N", 0.4997, 0.3404, 0.613], ["N", 0.6654, 0.6705, 0.612], ["N", 0.8334, 0.0043, 0.6121], ["N", 0.6645, 0.1698, 0.6108], ["N", 0.8333, 0.508, 0.6113], ["N", 0.9938, 0.8383, 0.6143], ["N", 0.9956, 0.3375, 0.6133], ["Ga", 0.1667, 0.6687, 0.5684], ["Ga", 0.3325, 0.0005, 0.5686], ["Ga", 0.1662, 0.1668, 0.5693], ["Ga", 0.3326, 0.4997, 0.5687], ["Ga", 0.5008, 0.834, 0.5687], ["Ga", 0.4993, 0.334, 0.5689], ["Ga", 0.6671, 0.6669, 0.5687], ["Ga", 0.834, 0.0002, 0.5687], ["Ga", 0.6667, 0.1668, 0.5677], ["Ga", 0.8336, 0.5018, 0.5683], ["Ga", 0.9986, 0.8338, 0.5698], ["Ga", 0.9996, 0.3338, 0.5689], ["N", 0.0, 0.5, 0.5544], ["N", 0.1667, 0.8333, 0.5544], ["N", 0.0, 0.0, 0.5544], ["N", 0.1667, 0.3333, 0.5544], ["N", 0.3333, 0.6667, 0.5544], ["N", 0.3333, 0.1667, 0.5544], ["N", 0.5, 0.5, 0.5544], ["N", 0.6667, 0.8333, 0.5544], ["N", 0.5, 0.0, 0.5544], ["N", 0.6667, 0.3333, 0.5544], ["N", 0.8333, 0.6667, 0.5544], ["N", 0.8333, 0.1667, 0.5544], ["Ga", 0.0, 0.5, 0.5107], ["Ga", 0.1667, 0.8333, 0.5107], ["Ga", 0.0, 0.0, 0.5107], ["Ga", 0.1667, 0.3333, 0.5107], ["Ga", 0.3333, 0.6667, 0.5107], ["Ga", 0.3333, 0.1667, 0.5107], ["Ga", 0.5, 0.5, 0.5107], ["Ga", 0.6667, 0.8333, 0.5107], ["Ga", 0.5, 0.0, 0.5107], ["Ga", 0.6667, 0.3333, 0.5107], ["Ga", 0.8333, 0.6667, 0.5107], ["Ga", 0.8333, 0.1667, 0.5107], ["N", 0.1667, 0.6667, 0.4964], ["N", 0.3333, 1.0, 0.4964], ["N", 0.1667, 0.1667, 0.4964], ["N", 0.3333, 0.5, 0.4964], ["N", 0.5, 0.8333, 0.4964], ["N", 0.5, 0.3333, 0.4964], ["N", 0.6667, 0.6667, 0.4964], ["N", 0.8333, 1.0, 0.4964], ["N", 0.6667, 0.1667, 0.4964], ["N", 0.8333, 0.5, 0.4964], ["N", 0.0, 0.8333, 0.4964], ["N", 1.0, 0.3333, 0.4964], ["Ga", 0.1667, 0.6667, 0.4527], ["Ga", 0.3333, 1.0, 0.4527], ["Ga", 0.1667, 0.1667, 0.4527], ["Ga", 0.3333, 0.5, 0.4527], ["Ga", 0.5, 0.8333, 0.4527], ["Ga", 0.5, 0.3333, 0.4527], ["Ga", 0.6667, 0.6667, 0.4527], ["Ga", 0.8333, 1.0, 0.4527], ["Ga", 0.6667, 0.1667, 0.4527], ["Ga", 0.8333, 0.5, 0.4527], ["Ga", 0.0, 0.8333, 0.4527], ["Ga", 1.0, 0.3333, 0.4527], ["N", 0.0, 0.5, 0.4384], ["N", 0.1667, 0.8333, 0.4384], ["N", 0.0, 0.0, 0.4384], ["N", 0.1667, 0.3333, 0.4384], ["N", 0.3333, 0.6667, 0.4384], ["N", 0.3333, 0.1667, 0.4384], ["N", 0.5, 0.5, 0.4384], ["N", 0.6667, 0.8333, 0.4384], ["N", 0.5, 0.0, 0.4384], ["N", 0.6667, 0.3333, 0.4384], ["N", 0.8333, 0.6667, 0.4384], ["N", 0.8333, 0.1667, 0.4384], ["Ga", 0.0, 0.5, 0.3947], ["Ga", 0.1667, 0.8333, 0.3947], ["Ga", 0.0, 0.0, 0.3947], ["Ga", 0.1667, 0.3333, 0.3947], ["Ga", 0.3333, 0.6667, 0.3947], ["Ga", 0.3333, 0.1667, 0.3947], ["Ga", 0.5, 0.5, 0.3947], ["Ga", 0.6667, 0.8333, 0.3947], ["Ga", 0.5, 0.0, 0.3947], ["Ga", 0.6667, 0.3333, 0.3947], ["Ga", 0.8333, 0.6667, 0.3947], ["Ga", 0.8333, 0.1667, 0.3947], ["N", 0.1667, 0.6667, 0.3804], ["N", 0.3333, 1.0, 0.3804], ["N", 0.1667, 0.1667, 0.3804], ["N", 0.3333, 0.5, 0.3804], ["N", 0.5, 0.8333, 0.3804], ["N", 0.5, 0.3333, 0.3804], ["N", 0.6667, 0.6667, 0.3804], ["N", 0.8333, 1.0, 0.3804], ["N", 0.6667, 0.1667, 0.3804], ["N", 0.8333, 0.5, 0.3804], ["N", 0.0, 0.8333, 0.3804], ["N", 1.0, 0.3333, 0.3804], ["H", 0.3333, 1.0, 0.3576], ["H", 0.1667, 0.1667, 0.3576], ["H", 0.3333, 0.5, 0.3576], ["H", 0.5, 0.8333, 0.3576], ["H", 0.6667, 0.6667, 0.3576], ["H", 0.6667, 0.1667, 0.3576], ["H", 0.8333, 0.5, 0.3576], ["H", 0.0, 0.8333, 0.3576], ["H", 1.0, 0.3333, 0.3576], ["Ga", 0.0029, 0.4981, 0.9984], ["Ga", 0.1687, 0.8283, 0.0012], ["Ga", 0.0007, 0.9943, 0.0007], ["Ga", 0.1675, 0.3292, 0.9994], ["Ga", 0.3339, 0.663, 0.9988], ["Ga", 0.333, 0.1631, 0.003], ["Ga", 0.5009, 0.4953, 0.9987], ["Ga", 0.6699, 0.8268, 0.9995], ["Ga", 0.5023, 0.9968, 0.0009], ["Ga", 0.6638, 0.3254, 0.9994], ["Ga", 0.8318, 0.6562, 0.9985], ["Ga", 0.8348, 0.1643, 0.0019], ["N", 0.1675, 0.6617, 0.0143], ["N", 0.3351, 0.9958, 0.0149], ["N", 0.1652, 0.1627, 0.0152], ["N", 0.3345, 0.4967, 0.0138], ["N", 0.5018, 0.8288, 0.014], ["N", 0.5009, 0.3305, 0.0148], ["N", 0.6681, 0.6596, 0.0142], ["N", 0.8346, 0.9959, 0.0143], ["N", 0.6675, 0.1628, 0.0152], ["N", 0.8337, 0.4925, 0.0135], ["N", 0.9978, 0.8253, 0.0135], ["N", 0.0024, 0.3331, 0.014], ["Ga", 0.1668, 0.6653, 0.0579], ["Ga", 0.3339, 0.9993, 0.0585], ["Ga", 0.1662, 0.1666, 0.0584], ["Ga", 0.3339, 0.4998, 0.0574], ["Ga", 0.5002, 0.8324, 0.0577], ["Ga", 0.5009, 0.334, 0.0581], ["Ga", 0.6669, 0.6654, 0.0576], ["Ga", 0.8332, 0.9991, 0.058], ["Ga", 0.6667, 0.1665, 0.0584], ["Ga", 0.8337, 0.4992, 0.0574], ["Ga", 0.9991, 0.8318, 0.0577], ["Ga", 0.0009, 0.3343, 0.0578], ["N", 0.0, 0.5, 0.0723], ["N", 0.1667, 0.8333, 0.0723], ["N", 0.0, 0.0, 0.0723], ["N", 0.1667, 0.3333, 0.0723], ["N", 0.3333, 0.6667, 0.0723], ["N", 0.3333, 0.1667, 0.0723], ["N", 0.5, 0.5, 0.0723], ["N", 0.6667, 0.8333, 0.0723], ["N", 0.5, 0.0, 0.0723], ["N", 0.6667, 0.3333, 0.0723], ["N", 0.8333, 0.6667, 0.0723], ["N", 0.8333, 0.1667, 0.0723], ["Ga", 0.0, 0.5, 0.116], ["Ga", 0.1667, 0.8333, 0.116], ["Ga", 0.0, 0.0, 0.116], ["Ga", 0.1667, 0.3333, 0.116], ["Ga", 0.3333, 0.6667, 0.116], ["Ga", 0.3333, 0.1667, 0.116], ["Ga", 0.5, 0.5, 0.116], ["Ga", 0.6667, 0.8333, 0.116], ["Ga", 0.5, 0.0, 0.116], ["Ga", 0.6667, 0.3333, 0.116], ["Ga", 0.8333, 0.6667, 0.116], ["Ga", 0.8333, 0.1667, 0.116], ["N", 0.1667, 0.6667, 0.1303], ["N", 0.3333, 1.0, 0.1303], ["N", 0.1667, 0.1667, 0.1303], ["N", 0.3333, 0.5, 0.1303], ["N", 0.5, 0.8333, 0.1303], ["N", 0.5, 0.3333, 0.1303], ["N", 0.6667, 0.6667, 0.1303], ["N", 0.8333, 1.0, 0.1303], ["N", 0.6667, 0.1667, 0.1303], ["N", 0.8333, 0.5, 0.1303], ["N", 0.0, 0.8333, 0.1303], ["N", 1.0, 0.3333, 0.1303], ["Ga", 0.1667, 0.6667, 0.174], ["Ga", 0.3333, 1.0, 0.174], ["Ga", 0.1667, 0.1667, 0.174], ["Ga", 0.3333, 0.5, 0.174], ["Ga", 0.5, 0.8333, 0.174], ["Ga", 0.5, 0.3333, 0.174], ["Ga", 0.6667, 0.6667, 0.174], ["Ga", 0.8333, 1.0, 0.174], ["Ga", 0.6667, 0.1667, 0.174], ["Ga", 0.8333, 0.5, 0.174], ["Ga", 0.0, 0.8333, 0.174], ["Ga", 1.0, 0.3333, 0.174], ["N", 0.0, 0.5, 0.1883], ["N", 0.1667, 0.8333, 0.1883], ["N", 0.0, 0.0, 0.1883], ["N", 0.1667, 0.3333, 0.1883], ["N", 0.3333, 0.6667, 0.1883], ["N", 0.3333, 0.1667, 0.1883], ["N", 0.5, 0.5, 0.1883], ["N", 0.6667, 0.8333, 0.1883], ["N", 0.5, 0.0, 0.1883], ["N", 0.6667, 0.3333, 0.1883], ["N", 0.8333, 0.6667, 0.1883], ["N", 0.8333, 0.1667, 0.1883], ["Ga", 0.0, 0.5, 0.2321], ["Ga", 0.1667, 0.8333, 0.2321], ["Ga", 0.0, 0.0, 0.2321], ["Ga", 0.1667, 0.3333, 0.2321], ["Ga", 0.3333, 0.6667, 0.2321], ["Ga", 0.3333, 0.1667, 0.2321], ["Ga", 0.5, 0.5, 0.2321], ["Ga", 0.6667, 0.8333, 0.2321], ["Ga", 0.5, 0.0, 0.2321], ["Ga", 0.6667, 0.3333, 0.2321], ["Ga", 0.8333, 0.6667, 0.2321], ["Ga", 0.8333, 0.1667, 0.2321], ["N", 0.1667, 0.6667, 0.2464], ["N", 0.3333, 1.0, 0.2464], ["N", 0.1667, 0.1667, 0.2464], ["N", 0.3333, 0.5, 0.2464], ["N", 0.5, 0.8333, 0.2464], ["N", 0.5, 0.3333, 0.2464], ["N", 0.6667, 0.6667, 0.2464], ["N", 0.8333, 1.0, 0.2464], ["N", 0.6667, 0.1667, 0.2464], ["N", 0.8333, 0.5, 0.2464], ["N", 0.0, 0.8333, 0.2464], ["N", 1.0, 0.3333, 0.2464], ["H", 0.3333, 1.0, 0.2691], ["H", 0.1667, 0.1667, 0.2691], ["H", 0.3333, 0.5, 0.2691], ["H", 0.5, 0.8333, 0.2691], ["H", 0.6667, 0.6667, 0.2691], ["H", 0.6667, 0.1667, 0.2691], ["H", 0.8333, 0.5, 0.2691], ["H", 0.0, 0.8333, 0.2691], ["H", 1.0, 0.3333, 0.2691], ["O", 0.8084, 0.1355, 0.6671], ["O", 0.8954, 0.5836, 0.7679], ["O", 0.9726, 0.7853, 0.852], ["Zr", 0.6314, 0.9744, 0.6924], ["N", 0.479, 0.9438, 0.7723], ["N", 0.1592, 0.8466, 0.9031], ["Zr", 0.6618, 0.6852, 0.6978], ["Zr", 0.8226, 0.4488, 0.9309], ["N", 0.7901, 0.6414, 0.6712], ["Zr", 0.316, 0.5118, 0.691], ["Zr", 0.4003, 0.7464, 0.75], ["N", 0.672, 0.801, 0.9577], ["Zr", 0.5222, 0.8293, 0.9365], ["Zr", 0.9489, 0.8035, 0.7639], ["N", 0.3311, 0.6672, 0.9559], ["O", 0.5653, 0.057, 0.8605], ["O", 0.7973, 0.7443, 0.7323], ["Zr", 0.6773, 0.6561, 0.9321], ["Zr", 0.6174, 0.6715, 0.8036], ["Zr", 0.2371, 0.2234, 0.8711], ["N", 0.3377, 0.1724, 0.6697], ["O", 0.7357, 0.4326, 0.8327], ["O", 0.0137, 0.0216, 0.7725], ["Al", 0.8051, 0.7844, 0.8601], ["O", 0.5711, 0.2471, 0.7689], ["Zr", 0.9421, 0.0157, 0.8162], ["O", 0.1761, 0.8314, 0.9599], ["N", 0.6275, 0.6282, 0.8525], ["O", 0.689, 0.8461, 0.6682], ["O", 0.0125, 0.2187, 0.802], ["O", 0.314, 0.8465, 0.7238], ["Zr", 0.0613, 0.4237, 0.8678], ["O", 0.1498, 0.3498, 0.6702], ["Al", 0.3019, 0.1809, 0.8116], ["O", 0.371, 0.3739, 0.9017], ["O", 0.9365, 0.3609, 0.714], ["O", 0.5282, 0.7799, 0.7121], ["O", 0.2273, 0.5833, 0.7214], ["O", 0.0888, 0.7753, 0.7982], ["O", 0.0046, 0.5506, 0.6653], ["O", 0.4893, 0.546, 0.6674], ["O", 0.0182, 0.0022, 0.959], ["O", 0.5311, 0.0014, 0.9594], ["O", 0.3706, 0.1213, 0.9056], ["O", 0.9692, 0.2376, 0.897], ["Zr", 0.1759, 0.6836, 0.9284], ["Zr", 0.3463, 0.0108, 0.7518], ["Al", 0.171, 0.6825, 0.8152], ["O", 0.1327, 0.9267, 0.735], ["O", 0.4064, 0.5376, 0.8187], ["O", 0.2378, 0.6143, 0.845], ["Zr", 0.596, 0.4299, 0.8603], ["O", 0.3135, 0.0506, 0.7927], ["Al", 0.107, 0.2041, 0.7631], ["O", 0.6011, 0.5016, 0.7805], ["N", 0.1584, 0.3219, 0.9567], ["O", 0.7515, 0.2622, 0.9082], ["O", 0.823, 0.9601, 0.8577], ["O", 0.5555, 0.0917, 0.7208], ["O", 0.1616, 0.8692, 0.6698], ["O", 0.5484, 0.7367, 0.7717], ["Zr", 0.4773, 0.3692, 0.7478], ["Zr", 0.32, 0.4832, 0.9341], ["O", 0.4423, 0.5027, 0.7247], ["O", 0.364, 0.1765, 0.7265], ["Zr", 0.2082, 0.4396, 0.806], ["O", 0.8672, 0.2732, 0.8488], ["N", 0.843, 0.3222, 0.7734], ["O", 0.6925, 0.3322, 0.6649], ["O", 0.0123, 0.0459, 0.6707], ["Al", 0.1317, 0.8928, 0.8288], ["O", 0.3296, 0.1529, 0.9614], ["Zr", 0.0216, 0.4862, 0.7508], ["O", 0.3795, 0.811, 0.9024], ["Zr", 0.4837, 0.3036, 0.9342], ["N", 0.4949, 0.4785, 0.9557], ["N", 0.6515, 0.2968, 0.957], ["O", 0.8371, 0.1677, 0.96], ["Zr", 0.4244, 0.6309, 0.8612], ["N", 0.413, 0.2739, 0.8439], ["O", 0.7199, 0.0906, 0.805], ["Al", 0.986, 0.7363, 0.8884], ["O", 0.3057, 0.6655, 0.6665], ["O", 0.6783, 0.0086, 0.9148], ["O", 0.2828, 0.282, 0.7813], ["O", 0.0331, 0.4711, 0.8168], ["N", 0.8312, 0.8065, 0.8036], ["Zr", 0.6796, 0.1281, 0.7591], ["O", 0.0069, 0.5198, 0.9557], ["Zr", 0.5168, 0.2074, 0.6896], ["Zr", 0.0007, 0.1629, 0.9359], ["O", 0.6547, 0.4539, 0.9063], ["O", 0.0067, 0.6271, 0.7192], ["O", 0.9742, 0.5719, 0.8972], ["O", 0.7836, 0.0734, 0.7254], ["O", 0.5122, 0.6661, 0.9068], ["Zr", 0.1748, 0.7157, 0.6924], ["O", 0.1099, 0.0981, 0.9065], ["O", 0.6297, 0.4031, 0.7159], ["O", 0.527, 0.8008, 0.8352], ["O", 0.202, 0.5279, 0.9033], ["N", 0.2902, 0.8752, 0.8384], ["Zr", 0.7392, 0.4269, 0.7888], ["O", 0.5126, 0.027, 0.6663], ["O", 0.8367, 0.7515, 0.8989], ["N", 0.1346, 0.062, 0.8335], ["O", 0.1275, 0.3791, 0.7613], ["O", 0.1057, 0.1797, 0.7228], ["N", 0.18, 0.3523, 0.851], ["Al", 0.6826, 0.1466, 0.9411], ["Zr", 0.7652, 0.1081, 0.8765], ["Zr", 0.8317, 0.5054, 0.6916], ["O", 0.2367, 0.637, 0.7825], ["Zr", 0.5026, 0.9536, 0.8189], ["O", 0.8132, 0.6148, 0.9564], ["Zr", 0.1653, 0.0498, 0.6964], ["Zr", 0.1804, 0.9978, 0.9343], ["Zr", 0.965, 0.2084, 0.6974], ["Zr", 0.3606, 0.9565, 0.8805], ["Al", 0.8866, 0.2725, 0.8096]]}, "structure_after_r2scan": {"lattice_angstrom": [[9.567, 5.524, 0.0], [-9.567, 5.524, 0.0], [0.0, 0.0, 44.766]], "sites_fractional": [["Ga", 0.9994, 0.5114, 0.6263], ["Ga", 0.1634, 0.8448, 0.6277], ["Ga", 0.9973, 0.0082, 0.629], ["Ga", 0.1607, 0.337, 0.6276], ["Ga", 0.3298, 0.6734, 0.6257], ["Ga", 0.3314, 0.1728, 0.6279], ["Ga", 0.4979, 0.5087, 0.6273], ["Ga", 0.6681, 0.8372, 0.6267], ["Ga", 0.4969, 0.0064, 0.6252], ["Ga", 0.6697, 0.3402, 0.6242], ["Ga", 0.8266, 0.6697, 0.6299], ["Ga", 0.8267, 0.1677, 0.626], ["N", 0.1661, 0.678, 0.6122], ["N", 0.3306, 0.0057, 0.612], ["N", 0.1642, 0.1731, 0.6131], ["N", 0.3275, 0.5033, 0.613], ["N", 0.5001, 0.8384, 0.6131], ["N", 0.5, 0.3415, 0.6132], ["N", 0.6639, 0.671, 0.6123], ["N", 0.8324, 0.0043, 0.6124], ["N", 0.6647, 0.1707, 0.6111], ["N", 0.8331, 0.5088, 0.6117], ["N", 0.9938, 0.8387, 0.6143], ["N", 0.9951, 0.3387, 0.6137], ["Ga", 0.1666, 0.6687, 0.5688], ["Ga", 0.3324, 0.0004, 0.5688], ["Ga", 0.1662, 0.1672, 0.5694], ["Ga", 0.3325, 0.4999, 0.569], ["Ga", 0.5005, 0.834, 0.569], ["Ga", 0.4995, 0.3344, 0.5692], ["Ga", 0.6669, 0.667, 0.569], ["Ga", 0.8338, 0.0002, 0.5689], ["Ga", 0.6667, 0.167, 0.568], ["Ga", 0.8336, 0.502, 0.5686], ["Ga", 0.9985, 0.8337, 0.57], ["Ga", 0.9995, 0.3341, 0.5692], ["N", 0.0, 0.5, 0.5544], ["N", 0.1667, 0.8333, 0.5544], ["N", 0.0, 0.0, 0.5544], ["N", 0.1667, 0.3333, 0.5544], ["N", 0.3333, 0.6667, 0.5544], ["N", 0.3333, 0.1667, 0.5544], ["N", 0.5, 0.5, 0.5544], ["N", 0.6667, 0.8333, 0.5544], ["N", 0.5, 0.0, 0.5544], ["N", 0.6667, 0.3333, 0.5544], ["N", 0.8333, 0.6667, 0.5544], ["N", 0.8333, 0.1667, 0.5544], ["Ga", 0.0, 0.5, 0.5107], ["Ga", 0.1667, 0.8333, 0.5107], ["Ga", 0.0, 0.0, 0.5107], ["Ga", 0.1667, 0.3333, 0.5107], ["Ga", 0.3333, 0.6667, 0.5107], ["Ga", 0.3333, 0.1667, 0.5107], ["Ga", 0.5, 0.5, 0.5107], ["Ga", 0.6667, 0.8333, 0.5107], ["Ga", 0.5, 0.0, 0.5107], ["Ga", 0.6667, 0.3333, 0.5107], ["Ga", 0.8333, 0.6667, 0.5107], ["Ga", 0.8333, 0.1667, 0.5107], ["N", 0.1667, 0.6667, 0.4964], ["N", 0.3333, 1.0, 0.4964], ["N", 0.1667, 0.1667, 0.4964], ["N", 0.3333, 0.5, 0.4964], ["N", 0.5, 0.8333, 0.4964], ["N", 0.5, 0.3333, 0.4964], ["N", 0.6667, 0.6667, 0.4964], ["N", 0.8333, 1.0, 0.4964], ["N", 0.6667, 0.1667, 0.4964], ["N", 0.8333, 0.5, 0.4964], ["N", 0.0, 0.8333, 0.4964], ["N", 1.0, 0.3333, 0.4964], ["Ga", 0.1667, 0.6667, 0.4527], ["Ga", 0.3333, 1.0, 0.4527], ["Ga", 0.1667, 0.1667, 0.4527], ["Ga", 0.3333, 0.5, 0.4527], ["Ga", 0.5, 0.8333, 0.4527], ["Ga", 0.5, 0.3333, 0.4527], ["Ga", 0.6667, 0.6667, 0.4527], ["Ga", 0.8333, 1.0, 0.4527], ["Ga", 0.6667, 0.1667, 0.4527], ["Ga", 0.8333, 0.5, 0.4527], ["Ga", 0.0, 0.8333, 0.4527], ["Ga", 1.0, 0.3333, 0.4527], ["N", 0.0, 0.5, 0.4384], ["N", 0.1667, 0.8333, 0.4384], ["N", 0.0, 0.0, 0.4384], ["N", 0.1667, 0.3333, 0.4384], ["N", 0.3333, 0.6667, 0.4384], ["N", 0.3333, 0.1667, 0.4384], ["N", 0.5, 0.5, 0.4384], ["N", 0.6667, 0.8333, 0.4384], ["N", 0.5, 0.0, 0.4384], ["N", 0.6667, 0.3333, 0.4384], ["N", 0.8333, 0.6667, 0.4384], ["N", 0.8333, 0.1667, 0.4384], ["Ga", 0.0, 0.5, 0.3947], ["Ga", 0.1667, 0.8333, 0.3947], ["Ga", 0.0, 0.0, 0.3947], ["Ga", 0.1667, 0.3333, 0.3947], ["Ga", 0.3333, 0.6667, 0.3947], ["Ga", 0.3333, 0.1667, 0.3947], ["Ga", 0.5, 0.5, 0.3947], ["Ga", 0.6667, 0.8333, 0.3947], ["Ga", 0.5, 0.0, 0.3947], ["Ga", 0.6667, 0.3333, 0.3947], ["Ga", 0.8333, 0.6667, 0.3947], ["Ga", 0.8333, 0.1667, 0.3947], ["N", 0.1667, 0.6667, 0.3804], ["N", 0.3333, 1.0, 0.3804], ["N", 0.1667, 0.1667, 0.3804], ["N", 0.3333, 0.5, 0.3804], ["N", 0.5, 0.8333, 0.3804], ["N", 0.5, 0.3333, 0.3804], ["N", 0.6667, 0.6667, 0.3804], ["N", 0.8333, 1.0, 0.3804], ["N", 0.6667, 0.1667, 0.3804], ["N", 0.8333, 0.5, 0.3804], ["N", 0.0, 0.8333, 0.3804], ["N", 1.0, 0.3333, 0.3804], ["H", 0.3333, 1.0, 0.3576], ["H", 0.1667, 0.1667, 0.3576], ["H", 0.3333, 0.5, 0.3576], ["H", 0.5, 0.8333, 0.3576], ["H", 0.6667, 0.6667, 0.3576], ["H", 0.6667, 0.1667, 0.3576], ["H", 0.8333, 0.5, 0.3576], ["H", 0.0, 0.8333, 0.3576], ["H", 1.0, 0.3333, 0.3576], ["Ga", 0.0047, 0.4974, 0.9981], ["Ga", 0.17, 0.8268, 0.0006], ["Ga", 0.0028, 0.9927, 0.0004], ["Ga", 0.1685, 0.3277, 0.999], ["Ga", 0.3353, 0.6618, 0.9985], ["Ga", 0.3342, 0.1614, 0.0026], ["Ga", 0.5026, 0.4933, 0.9983], ["Ga", 0.6719, 0.8248, 0.9988], ["Ga", 0.5046, 0.9955, 0.0007], ["Ga", 0.6662, 0.3238, 0.9992], ["Ga", 0.8327, 0.6544, 0.998], ["Ga", 0.837, 0.1631, 0.0021], ["N", 0.1689, 0.6607, 0.0141], ["N", 0.3366, 0.9941, 0.0146], ["N", 0.167, 0.1614, 0.015], ["N", 0.3361, 0.4952, 0.0135], ["N", 0.5038, 0.8274, 0.0138], ["N", 0.5024, 0.3284, 0.0146], ["N", 0.6697, 0.6577, 0.014], ["N", 0.8365, 0.9942, 0.0141], ["N", 0.6694, 0.1613, 0.0153], ["N", 0.8356, 0.4917, 0.0133], ["N", 0.9994, 0.8236, 0.0132], ["N", 0.0042, 0.3325, 0.014], ["Ga", 0.167, 0.6653, 0.0577], ["Ga", 0.334, 0.9991, 0.0582], ["Ga", 0.1664, 0.1666, 0.0582], ["Ga", 0.334, 0.4996, 0.0572], ["Ga", 0.5005, 0.8321, 0.0574], ["Ga", 0.501, 0.3338, 0.0579], ["Ga", 0.667, 0.6652, 0.0574], ["Ga", 0.8333, 0.9986, 0.0578], ["Ga", 0.6668, 0.1664, 0.0583], ["Ga", 0.8338, 0.499, 0.0572], ["Ga", 0.9991, 0.8314, 0.0574], ["Ga", 0.0012, 0.3343, 0.0577], ["N", 0.0, 0.5, 0.0723], ["N", 0.1667, 0.8333, 0.0723], ["N", 0.0, 0.0, 0.0723], ["N", 0.1667, 0.3333, 0.0723], ["N", 0.3333, 0.6667, 0.0723], ["N", 0.3333, 0.1667, 0.0723], ["N", 0.5, 0.5, 0.0723], ["N", 0.6667, 0.8333, 0.0723], ["N", 0.5, 0.0, 0.0723], ["N", 0.6667, 0.3333, 0.0723], ["N", 0.8333, 0.6667, 0.0723], ["N", 0.8333, 0.1667, 0.0723], ["Ga", 0.0, 0.5, 0.116], ["Ga", 0.1667, 0.8333, 0.116], ["Ga", 0.0, 0.0, 0.116], ["Ga", 0.1667, 0.3333, 0.116], ["Ga", 0.3333, 0.6667, 0.116], ["Ga", 0.3333, 0.1667, 0.116], ["Ga", 0.5, 0.5, 0.116], ["Ga", 0.6667, 0.8333, 0.116], ["Ga", 0.5, 0.0, 0.116], ["Ga", 0.6667, 0.3333, 0.116], ["Ga", 0.8333, 0.6667, 0.116], ["Ga", 0.8333, 0.1667, 0.116], ["N", 0.1667, 0.6667, 0.1303], ["N", 0.3333, 1.0, 0.1303], ["N", 0.1667, 0.1667, 0.1303], ["N", 0.3333, 0.5, 0.1303], ["N", 0.5, 0.8333, 0.1303], ["N", 0.5, 0.3333, 0.1303], ["N", 0.6667, 0.6667, 0.1303], ["N", 0.8333, 1.0, 0.1303], ["N", 0.6667, 0.1667, 0.1303], ["N", 0.8333, 0.5, 0.1303], ["N", 0.0, 0.8333, 0.1303], ["N", 1.0, 0.3333, 0.1303], ["Ga", 0.1667, 0.6667, 0.174], ["Ga", 0.3333, 1.0, 0.174], ["Ga", 0.1667, 0.1667, 0.174], ["Ga", 0.3333, 0.5, 0.174], ["Ga", 0.5, 0.8333, 0.174], ["Ga", 0.5, 0.3333, 0.174], ["Ga", 0.6667, 0.6667, 0.174], ["Ga", 0.8333, 1.0, 0.174], ["Ga", 0.6667, 0.1667, 0.174], ["Ga", 0.8333, 0.5, 0.174], ["Ga", 0.0, 0.8333, 0.174], ["Ga", 1.0, 0.3333, 0.174], ["N", 0.0, 0.5, 0.1883], ["N", 0.1667, 0.8333, 0.1883], ["N", 0.0, 0.0, 0.1883], ["N", 0.1667, 0.3333, 0.1883], ["N", 0.3333, 0.6667, 0.1883], ["N", 0.3333, 0.1667, 0.1883], ["N", 0.5, 0.5, 0.1883], ["N", 0.6667, 0.8333, 0.1883], ["N", 0.5, 0.0, 0.1883], ["N", 0.6667, 0.3333, 0.1883], ["N", 0.8333, 0.6667, 0.1883], ["N", 0.8333, 0.1667, 0.1883], ["Ga", 0.0, 0.5, 0.2321], ["Ga", 0.1667, 0.8333, 0.2321], ["Ga", 0.0, 0.0, 0.2321], ["Ga", 0.1667, 0.3333, 0.2321], ["Ga", 0.3333, 0.6667, 0.2321], ["Ga", 0.3333, 0.1667, 0.2321], ["Ga", 0.5, 0.5, 0.2321], ["Ga", 0.6667, 0.8333, 0.2321], ["Ga", 0.5, 0.0, 0.2321], ["Ga", 0.6667, 0.3333, 0.2321], ["Ga", 0.8333, 0.6667, 0.2321], ["Ga", 0.8333, 0.1667, 0.2321], ["N", 0.1667, 0.6667, 0.2464], ["N", 0.3333, 1.0, 0.2464], ["N", 0.1667, 0.1667, 0.2464], ["N", 0.3333, 0.5, 0.2464], ["N", 0.5, 0.8333, 0.2464], ["N", 0.5, 0.3333, 0.2464], ["N", 0.6667, 0.6667, 0.2464], ["N", 0.8333, 1.0, 0.2464], ["N", 0.6667, 0.1667, 0.2464], ["N", 0.8333, 0.5, 0.2464], ["N", 0.0, 0.8333, 0.2464], ["N", 1.0, 0.3333, 0.2464], ["H", 0.3333, 1.0, 0.2691], ["H", 0.1667, 0.1667, 0.2691], ["H", 0.3333, 0.5, 0.2691], ["H", 0.5, 0.8333, 0.2691], ["H", 0.6667, 0.6667, 0.2691], ["H", 0.6667, 0.1667, 0.2691], ["H", 0.8333, 0.5, 0.2691], ["H", 0.0, 0.8333, 0.2691], ["H", 1.0, 0.3333, 0.2691], ["O", 0.809, 0.1379, 0.6675], ["O", 0.8858, 0.5771, 0.7689], ["O", 0.9849, 0.7856, 0.85], ["Zr", 0.6325, 0.9787, 0.6928], ["N", 0.4725, 0.9559, 0.7734], ["N", 0.1662, 0.8445, 0.9016], ["Zr", 0.6563, 0.6826, 0.6986], ["Zr", 0.8279, 0.4468, 0.9305], ["N", 0.7891, 0.6457, 0.6716], ["Zr", 0.3113, 0.5136, 0.6919], ["Zr", 0.4017, 0.7557, 0.7518], ["N", 0.6757, 0.7951, 0.9572], ["Zr", 0.5269, 0.826, 0.9361], ["Zr", 0.9443, 0.7995, 0.7643], ["N", 0.3351, 0.6636, 0.9557], ["O", 0.5736, 0.0412, 0.8589], ["O", 0.789, 0.7355, 0.733], ["Zr", 0.6818, 0.6531, 0.9306], ["Zr", 0.6079, 0.6659, 0.8069], ["Zr", 0.229, 0.2201, 0.8702], ["N", 0.3362, 0.1723, 0.6695], ["O", 0.7267, 0.4118, 0.8334], ["O", 0.0004, 0.0156, 0.7716], ["Al", 0.8119, 0.774, 0.8578], ["O", 0.5566, 0.2461, 0.7689], ["Zr", 0.9276, 0.0103, 0.8152], ["O", 0.1802, 0.8282, 0.9592], ["N", 0.6305, 0.6136, 0.8519], ["O", 0.6775, 0.8429, 0.6686], ["O", 0.0155, 0.2183, 0.801], ["O", 0.3123, 0.8499, 0.7257], ["Zr", 0.0546, 0.4221, 0.867], ["O", 0.1468, 0.3529, 0.6706], ["Al", 0.2918, 0.1851, 0.811], ["O", 0.377, 0.3756, 0.8998], ["O", 0.9294, 0.3664, 0.7145], ["O", 0.5386, 0.7924, 0.7166], ["O", 0.2284, 0.5894, 0.7221], ["O", 0.0894, 0.7748, 0.7965], ["O", 0.0029, 0.5544, 0.6662], ["O", 0.4837, 0.5437, 0.668], ["O", 0.0243, 0.9999, 0.9588], ["O", 0.5381, 0.9988, 0.9595], ["O", 0.3816, 0.118, 0.9051], ["O", 0.9791, 0.2324, 0.896], ["Zr", 0.1829, 0.6838, 0.9273], ["Zr", 0.3389, 0.0156, 0.7529], ["Al", 0.1835, 0.6988, 0.8156], ["O", 0.1255, 0.9255, 0.7339], ["O", 0.3982, 0.5309, 0.8176], ["O", 0.226, 0.6139, 0.8456], ["Zr", 0.5901, 0.4168, 0.8611], ["O", 0.2764, 0.0406, 0.7922], ["Al", 0.0965, 0.2004, 0.7631], ["O", 0.5938, 0.5037, 0.7806], ["N", 0.1619, 0.3192, 0.9564], ["O", 0.7608, 0.2603, 0.9083], ["O", 0.8205, 0.9483, 0.8576], ["O", 0.5578, 0.0968, 0.7205], ["O", 0.163, 0.8695, 0.6698], ["O", 0.5384, 0.7752, 0.7839], ["Zr", 0.4703, 0.3718, 0.7482], ["Zr", 0.3257, 0.4812, 0.9345], ["O", 0.4428, 0.5139, 0.7257], ["O", 0.3601, 0.1789, 0.7261], ["Zr", 0.2014, 0.4371, 0.8047], ["O", 0.8672, 0.2593, 0.8486], ["N", 0.8307, 0.3167, 0.7745], ["O", 0.6914, 0.3359, 0.6655], ["O", 0.0103, 0.0437, 0.6702], ["Al", 0.146, 0.9088, 0.8246], ["O", 0.3343, 0.1506, 0.9611], ["Zr", 0.0133, 0.4872, 0.7523], ["O", 0.3849, 0.8137, 0.903], ["Zr", 0.4889, 0.299, 0.9342], ["N", 0.4984, 0.4741, 0.9553], ["N", 0.6579, 0.2944, 0.9568], ["O", 0.8436, 0.1664, 0.9604], ["Zr", 0.3949, 0.595, 0.8636], ["N", 0.4055, 0.2692, 0.8431], ["O", 0.7325, 0.074, 0.8036], ["Al", 0.9952, 0.7326, 0.886], ["O", 0.3063, 0.6699, 0.6673], ["O", 0.6889, 0.007, 0.9158], ["O", 0.2768, 0.2846, 0.78], ["O", 0.0261, 0.4553, 0.8167], ["N", 0.8256, 0.799, 0.8044], ["Zr", 0.6722, 0.1267, 0.7593], ["O", 0.0113, 0.5188, 0.9553], ["Zr", 0.5154, 0.2112, 0.69], ["Zr", 0.004, 0.1583, 0.936], ["O", 0.6583, 0.4489, 0.9066], ["O", 0.0041, 0.6311, 0.7205], ["O", 0.9843, 0.5676, 0.8959], ["O", 0.7843, 0.0788, 0.7257], ["O", 0.5137, 0.6609, 0.9073], ["Zr", 0.1736, 0.719, 0.694], ["O", 0.1166, 0.0951, 0.9067], ["O", 0.6246, 0.4091, 0.7157], ["O", 0.5169, 0.775, 0.8421], ["O", 0.2177, 0.5296, 0.9012], ["N", 0.3, 0.8791, 0.8356], ["Zr", 0.7271, 0.4217, 0.7898], ["O", 0.5125, 0.0288, 0.6664], ["O", 0.8428, 0.7411, 0.897], ["N", 0.1254, 0.066, 0.8334], ["O", 0.115, 0.3755, 0.7597], ["O", 0.1007, 0.1798, 0.7226], ["N", 0.1908, 0.3659, 0.8513], ["Al", 0.6896, 0.1448, 0.9412], ["Zr", 0.7705, 0.0973, 0.877], ["Zr", 0.8293, 0.5099, 0.6928], ["O", 0.2318, 0.6348, 0.7827], ["Zr", 0.5205, 0.928, 0.8183], ["O", 0.8143, 0.6113, 0.9562], ["Zr", 0.1609, 0.0504, 0.6964], ["Zr", 0.1876, 0.9946, 0.9335], ["Zr", 0.9618, 0.2156, 0.6988], ["Zr", 0.3675, 0.9539, 0.8785], ["Al", 0.8847, 0.2665, 0.8093]]}, "definitions": "The barrier for holes is the channel's valence edge less the insulator's, and that for electrons is the insulator's conduction edge less the channel's. By our own rule, the glass's valence edge passes over one filled level for every 20 anions, which in oxides usually puts it 0.2 to 0.7 eV under the highest, and with nitrogen can put it further. Its conduction edge passes over up to as many empty levels that are spread over fewer than ten atoms.", "run_times": ["r²SCAN and HSE06 on the channel's crystal (4 atoms): 11 s on 16 vCPUs (Intel Xeon).", "melt, quench and vibrations of the glass with PET-MAD, 6 runs (109 atoms): 1,829 to 2,073 s each on 4 vCPUs (AMD EPYC).", "r²SCAN relaxation of the glass in the DFT code, 6 runs (109 atoms): 206 to 485 s each on 16 vCPUs (AMD EPYC, Intel Xeon).", "levels of the glass in the DFT code, once with HSE06 and twice with dielectric-dependent PBE0, 6 runs (109 atoms): 236 to 750 s each on 16 vCPUs (AMD EPYC, Intel Xeon).", "melt and quench of the insulator on the channel with PET-MAD, 10 runs (288 atoms): 1,097 to 1,921 s each on 16 vCPUs (AMD EPYC, Intel Xeon).", "r²SCAN relaxation of the stack in the DFT code, 10 runs (378 atoms): 381 to 958 s each on 16 vCPUs (AMD EPYC, Intel Xeon)."]}